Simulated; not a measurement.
{"material": "amorphous Hf₉₂Ge₈ oxide", "nominal_atomic_percent": {"Ge": 2.67, "Hf": 30.67, "O": 66.67}, "how_its_cells_were_made": "The learned potential PET-MAD-S 1.6 cooled 6 melts of about 100 atoms (starting temperature 4100 to 4400 K) at 91 to 97 K/ps, with its pressure corrected to DFT's, to 45% of their starting temperature, and then to 300 K in a few ps. VASP, in r²SCAN+rVV10 without spin, then relaxed each glass's atoms and volume at 0 K. Springs kept the hot anions from pairing. So fast a quench leaves more disorder than a real glass has, and the composition may really crystallise or unmix.", "cells": 6, "density": {"method": "The volume that VASP's r²SCAN+rVV10 gave after the learned potential's quench.", "known_error": "It was 4% from the measured density (root mean square) in 45 oxide glasses and dense films.", "g_per_cm3": 9.07}, "thermal_conductivity": {"method": "Calculated by the harmonic theory of Allen and Feldman, in r²SCAN+rVV10 without spin, by our plane-wave PAW DFT code. That relaxed each cell's atoms again at its volume, to 0.003 eV/Å, and found its force constants by perturbation theory, at 500 eV and Γ. They were interpolated to 4×4×4 wavevectors, with the long-ranged forces of the Born charges. A mode's diffusivity sums its couplings to the others by the heat flux, and we gave that sum's delta function a Gaussian's standard deviation of 1.1 to 1.2 meV, which is four spacings of the lower half of the modes. The modes have Bose–Einstein statistics, and the structure is frozen at every temperature. Anharmonicity, the long free paths of sound waves, any electrons' heat and a film's interfaces are left out.", "known_error": "It usually reads low, and it failed its check on films. For about 55 bulk oxide glasses at room temperature, it gave a median 0.8 of the measured value, and 0.65 to 1.1 for eight in ten. About a quarter of those were measured as diffusivities, which we multiplied by our own heat capacities. For 19 oxide and nitride films the median was 0.8 too, but that range was 0.5 to 1.6, and it predicted the changes between one laboratory's films no better than assuming none. In–Zn and In–Ga–Zn oxides read 0.45 to 0.75, and no oxide of Hf or Zr could be checked. Other temperatures are nearly unchecked, and the cold values can be much lower still, as Si₃N₄'s was at 100 K.", "numerical_tests": "In tests on three to fourteen oxide cells each, other k-points, a higher cutoff or HSE06 moved the value at 300 K by under 2%. Twice the atoms moved Al₂O₃'s by 2%, and SiO₂'s by −1 ± 8%. VASP's force constants, with our own sum, agreed within 3% in two cells.", "at_300_k_w_per_m_k": 0.828, "its_standard_error_over_the_cells": 0.01, "by_cell_at_300_k_w_per_m_k": {"1": 0.847, "2": 0.831, "3": 0.824, "4": 0.848, "5": 0.834, "6": 0.783}, "thermal_diffusivity_at_300_k_mm2_per_s": 0.327, "by_temperature_w_per_m_k": {"100 K": 0.405, "150 K": 0.558, "200 K": 0.677, "250 K": 0.764, "300 K": 0.828, "400 K": 0.908, "500 K": 0.953, "600 K": 0.98}}, "minimum_thermal_conductivity": {"method": "Cahill and Pohl's formula, for comparison, with the speeds of sound from Voigt's averages of VASP's r²SCAN+rVV10 elastic constants. For those a learned potential proposed how the ions follow a strain.", "known_error": "For about 75 oxides and nitrides, the value at 300 K was a median 1.0 times the measured one, and 0.7 to 1.6 for eight in ten. Such cells' Young's moduli average about a fifth under the measured ones, so the speeds are probably a tenth low.", "longitudinal_and_transverse_speeds_km_per_s": [4.73, 2.45], "at_300_k_w_per_m_k": 0.91, "at_high_temperature_w_per_m_k": 1.0}, "thermodynamics": {"method": "Our harmonic sums over the same r²SCAN+rVV10 modes of our DFT code, at constant volume.", "known_error": "They weren't checked against measurements. They leave out anharmonicity, expansion, the glass transition and the configurational entropy.", "heat_capacity_j_per_g_k": {"100 K": 0.118, "150 K": 0.175, "200 K": 0.22, "250 K": 0.254, "300 K": 0.279, "400 K": 0.311, "500 K": 0.33, "600 K": 0.341}, "vibrational_entropy_at_300_k_j_per_k_and_mole_of_atoms": 20.1, "zero_point_energy_mev_per_atom": 68.5}, "vibrations": {"method": "Our sums over the same harmonic r²SCAN+rVV10 modes and Allen–Feldman diffusivities of our DFT code, with the cells pooled. A participation ratio is 1 where all atoms share a mode's energy equally.", "known_error": "They weren't checked against measurements. In four cells of various glasses, VASP's wavenumbers agreed within about 5 cm⁻¹ (root mean square). So small a cell describes the lowest band poorly, and overstates a localised mode's participation ratio.", "columns": ["per cent of the modes", "their mean diffusivity in mm²/s", "per cent of the conductivity at 300 K", "their mean participation ratio at Γ", "per cent of the infrared intensity at Γ, by the Born charges of every cell"], "by_wavenumber_per_cm": {"0 to 50": [1.9, 0.764, 5.8, 0.18, 0.1], "50 to 100": [8.0, 0.458, 14.7, 0.24, 0.7], "100 to 150": [10.4, 0.386, 15.7, 0.26, 1.5], "150 to 200": [8.9, 0.327, 11.2, 0.32, 2.9], "200 to 250": [8.1, 0.241, 7.2, 0.34, 6.1], "250 to 300": [6.9, 0.258, 6.2, 0.35, 12.4], "300 to 350": [6.6, 0.279, 6.1, 0.32, 12.8], "350 to 400": [6.6, 0.297, 6.1, 0.32, 14.6], "400 to 450": [6.9, 0.308, 6.1, 0.33, 12.1], "450 to 500": [6.9, 0.303, 5.6, 0.32, 11.0], "500 to 550": [6.1, 0.283, 4.2, 0.3, 6.5], "550 to 600": [5.6, 0.287, 3.6, 0.28, 6.4], "600 to 650": [4.1, 0.311, 2.5, 0.27, 4.0], "650 to 700": [3.6, 0.312, 2.0, 0.26, 2.3], "700 to 750": [3.6, 0.273, 1.6, 0.22, 2.3], "750 to 800": [3.1, 0.181, 0.8, 0.17, 1.6], "800 to 850": [1.8, 0.103, 0.2, 0.09, 1.3], "850 to 900": [0.8, 0.072, 0.1, 0.04, 1.1], "900 to 950": [0.2, 0.017, 0.0, 0.03, 0.2]}}, "dielectric_response": {"method": "Perturbation theory in r²SCAN+rVV10 by our DFT code, on a shifted 2×2×2 mesh, with the ions' part from the harmonic modes at Γ. One soft mode can dominate that part in a cell, so these are medians over every cell.", "known_error": "These weren't themselves checked against measurements. In 356 oxide cells both constants were a median 2% above those of a method in VASP, whose static constant erred by about 25% against measured oxides. That one was 1.6 to 1.8 times too high for five of nine films with much La or Zr, and only 0.4 to 0.6 of the four highest measured constants, those of Nb₂O₅, SrTa₂O₆, LaLuO₃ and a bismuth borate.", "electronic_dielectric_constant": 4.29, "static_dielectric_constant": 19.0, "mean_born_charges_e": {"Ge": 3.69, "Hf": 5.0, "O": -2.45}}, "run_times": ["r²SCAN+rVV10 relaxation, perturbation theory with a field and Allen–Feldman sums in our DFT code, 6 runs (99 to 102 atoms): 604 to 980 s each on 16 vCPUs (AMD EPYC)."]}